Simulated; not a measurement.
{"formula": "Na2PbF4", "space_group": "Fd-3m", "property": "refractive index and optical absorption", "method": {"name": "r²SCAN with spin–orbit coupling, by independent particles, with the shift that would give HSE06's gap without the coupling, and without excitons, local fields or phonons", "program": "dft", "known_error": "In our tests it missed 15 measured gaps of compounds of Tl, Pb or Bi by 0.4 eV on average, mostly too low, and eight refractive indices were 4% too high."}, "notes": ["Each transition is smeared by 0.1 eV, which limits how well an onset is placed.", "In our tests on five halides of Tl or Pb, HSE06's gap with the coupling was 0.4 to 1.0 eV narrower than the measured one.", "The remaining notes are on the crystal's structure and ground state.", "Without spin–orbit coupling, the gap in r²SCAN of a halide of Tl or Pb is typically about 10% too narrow.", "With spin–orbit coupling a gap in r²SCAN is usually too narrow, so it needn't be nearer the real one than the gap without."], "structure": {"origin_choice": 2, "cell": {"a": 9.67}, "sites": [["Na", "16c", 0, 0, 0], ["Pb", "8b", 0.375, 0.375, 0.375], ["F", "32e", 0.2374, 0.2374, 0.2374]], "relaxed_in": "r²SCAN", "starting_structure": "a calculated one from the Alexandria database"}, "values": {"refractive_index_at_long_wavelengths": 1.6, "electronic_permittivity": 2.55, "refractive_index_at_589_nm": 1.63, "abbe_number": 25, "onset_of_direct_absorption_at_1_per_μm_eV": 5.09, "onset_above_band_gap_eV": 0.04, "onset_of_direct_absorption_at_10_per_μm_eV": 5.09, "direct_absorption_at_589_nm_per_μm": 0, "efficiency_of_an_ideal_solar_cell_0.5_μm_thick_by_direct_absorption_percent": 0.0}, "ground_state": {"method": "r²SCAN", "program": "dft", "energy_above_hull_meV_per_atom": 78, "magnetic_order": "none"}, "notes_on_the_results": {"notes": ["Every transition is moved up by 0.85 eV, which without the coupling would make the least direct gap 5.48 eV, as in HSE06. The coupling narrows r²SCAN's least direct gap by 0.39 eV, to 4.24 eV, which the shift makes 5.09 eV. It narrows r²SCAN's band gap by 0.41 eV, and the same change turns the 5.47 eV in HSE06 into 5.05 eV.", "Up to 12 eV, the mean ε₂, smoothed by 0.1 eV, has 5 peaks, of which the lowest in energy and the most prominent are 4.0 at 5.2 eV, 2.6 at 6.4 eV, 3.1 at 8.0 eV and 2.4 at 8.7 eV.", "Without the coupling, by the same functional and shift, absorption would reach 1 per μm at 5.48 eV, which is 0.01 eV above its band gap of 5.47 eV; the index at 589 nm would be 1.61; the Abbe number would be 28.7; a film's efficiency would be 0.0%.", "The remaining notes are on the crystal's structure and ground state.", "The crystal's relaxation began in space group I4_1/amd with 14 atoms in the primitive cell, and ended within 0.03 Å of the higher symmetry of space group Fd-3m."]}, "run_times": {"this_property": ["r²SCAN single point, 2 runs (14 atoms): 10 s (75 k-points) and 22 s (192 k-points) on 4 vCPUs (Intel Xeon).", "HSE06 single point with band energies (14 atoms, 3×3×3 k-mesh, bands at 6 k-points): 20 s on 16 vCPUs (Intel Xeon).", "r²SCAN+SOC single point with band energies (14 atoms, 75 k-points, with a search for the band edges over many further k-points): 22 s on 16 vCPUs (Intel Xeon).", "r²SCAN+SOC single point with independent-particle optics (14 atoms, 5×5×5 k-mesh, 20×20×20 k-mesh for the optics, 214 bands): 14 min on 16 vCPUs (Intel Xeon).", "r²SCAN single point with independent-particle optics (14 atoms, 5×5×5 k-mesh, 20×20×20 k-mesh for the optics, 107 bands): 2.3 min on 16 vCPUs (Intel Xeon).", "r²SCAN single point with independent-particle optics (14 atoms, 75 k-points, 107 bands, k·p interpolation between the k-points): 57 s on 4 vCPUs (Intel Xeon).", "Together these used 4.6 vCPU-hours."]}}